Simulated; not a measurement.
{"step": "H2* → 2 H*", "face": "RhAl(110)", "about": "Part of a network of reactions for the thermal atomic layer deposition of RhAl on itself. The slab was cut from the crystal at rev-vdW-DF2's lattice (a = 2.990 Å), and is 6.4 Å thick, with its lowest 50% of atoms held and Al and Rh outermost. In rev-vdW-DF2 it had the lowest surface energy of 8 endings of 5 low-index faces that aren't polar, each in its smallest cell, at chemical potentials midway between those of the film's equilibria with its two neighbouring solids. In rev-vdW-DF2's tests of this slab with Cl, CO and an adatom, a finer k-mesh than the energies' moved an energy of adsorption by up to 0.04 eV (2.3%), a wider cell (where the site was the same) by 0.009 eV (0.5%), and more held layers by 0.06 eV (3.7%), where the percentages are of those energies' mean size.", "method": "Plane-wave PAW DFT in our DFT code. rev-vdW-DF2 made the structures and vibrations, from starts that learned potentials proposed, and r²SCAN+rVV10, optB88-vdW and RPBE are single points on those structures. optB88-vdW is close kin to rev-vdW-DF2, so their agreement shows little, and RPBE has no dispersion, so it binds large fragments too weakly. A star marks what is adsorbed. Each fragment is alone in its cell on a clean face, where a film that grows is crowded and rough. Energies are electronic, with no zero-point energy unless they say so. The slab is Al32Rh32, with its lowest 32 atoms held, in a cell of 1.01 nm² by 20 Å, with a dipole correction. Its k-mesh is 2×2 shifted for structures and 3×3 for energies, which are extrapolated from a Gaussian smearing of 0.2 eV. Each energy had a search for lower electronic states. rev-vdW-DF2's also tested for a magnet, and the other methods have spin only where it found one. Wavenumbers are with the slab held still, so by the reduced mass the stretch of a bond to one of its atoms is too low, by up to about half where that atom is much the lighter. Reactants and products are each at their lowest found, and apart, from runs that aren't among those timed here. For a metal complex that any cycle doses, a whole silane, H2, O2, O3 and N2O, that is only among the forms in which it lands from the gas. Free molecules and solids were relaxed in rev-vdW-DF2 too, in cells and meshes of their own, and each method has one cutoff for them and the slab. Atoms count as bonded within 1.22 times the sum of their covalent radii plus 0.1 Å, and hollows of different stacking aren't told apart.", "search": "The learned potential PET-MAD began 18 scans and 40 guesses with the bonds half made, and refined the lowest, which it also tried at 24 other places. Another learned potential climbed from 32 copies of the lowest tops. DFT tried 2 of the lowest paths, and a lower one may exist. Moves between sites and conformers are taken to be faster than the step. One calculator jumped between all these structures, which is the likely cause of any warning on its trajectory's energy.", "known_errors": ["Against 15 barriers of small molecules on Ru, Rh, Ir and NiAl, derived from measurements (three are those of functionals that match molecular beams, one of them RPBE), the mean absolute error was 0.41 eV (46% of the mean size) in rev-vdW-DF2, 0.50 (55%) in r²SCAN+rVV10, 0.35 (39%) in optB88-vdW and 0.16 (18%) in RPBE. On average rev-vdW-DF2 put the 7 from the gas 0.56 eV (77%) too low, the 5 splittings on the surface 0.29 eV (31%) too low and the 3 recombinations 0.28 eV (22%) too high. In rev-vdW-DF2, 29 differences between them of over 0.2 eV (0.87 on average) were 58% off, and 86% had the right sign. So rev-vdW-DF2 missed our pass mark (0.2 eV and 25%, with differences under 50% off and 85% right in sign). RPBE met it. Trends between faces are barely tested. No measured case had a halogen, a precursor or a large ligand, or was on Mo or a silicide.", "A random 162 steps were searched again on PET-MAD alone, about three times as hard and from another seed. In rev-vdW-DF2 its top was over 0.1 eV lower (about 14% of a typical barrier) in 24, and that much higher in 11. Only 10 of the lower ones were converged saddles that lead to the products, and those were at most 0.5 eV lower.", "As a test of the program alone, VASP made r²SCAN+rVV10 single points on the same structures for 1099 steps of smaller fragments without spin. Its barriers differed from our DFT code's by a mean 0.004 eV (0.6% of their mean size), and by at most 0.03."], "outcome": "The top is a saddle that was converged on DFT's forces, with a negative curvature along its mode. DFT relaxations from its two sides gave the structures before and after it. Those could stop at 0.05 eV/Å, so either may be a shelf and no true minimum.", "top_above_the_reactants_eV": {"rev-vdW-DF2": 0.01, "r²SCAN+rVV10": 0.0, "optB88-vdW": 0.03, "RPBE": 0.02, "range": "0.03 eV, of values near zero (0.03 eV without RPBE)"}, "top_above_the_free_molecule_eV": {"rev-vdW-DF2": -0.51, "r²SCAN+rVV10": -0.72, "optB88-vdW": -0.38, "RPBE": -0.28, "range": "0.44 eV, 93% of their mean size (0.34 eV without RPBE)", "signs": "agree"}, "reaction_energy_eV": {"rev-vdW-DF2": -0.47, "r²SCAN+rVV10": -0.49, "optB88-vdW": -0.45, "RPBE": -0.43, "range": "0.06 eV, 13% of their mean size (0.04 eV without RPBE)", "signs": "agree"}, "rates": {"about": "By transition-state theory, at kT/h over the highest in free energy of the top and the two sides, with no tunnelling, diffusion or count of equivalent paths. Where two fragments meet, a constant is per site, and is to be multiplied by both coverages. The adsorbate's atoms vibrate harmonically on a rigid slab, with imaginary modes and those under 50 cm⁻¹ raised to that, which understates the entropy of what is loosely bound.", "°C": [200, 300, 400], "forward": "In every method its free energy only falls, so it's at the theory's ceiling of kT/h, about 1e13 per s.", "backward": {"rev-vdW-DF2_zero_point_change_to_the_top_eV": 0.0, "rev-vdW-DF2_prefactor_over_the_top_at_300_°C_per_s": "3.0e+13", "log10_rate_constant_per_s": {"rev-vdW-DF2": [7.8, 8.9, 9.7], "r²SCAN+rVV10": [7.6, 8.8, 9.6], "optB88-vdW": [8.0, 9.1, 9.9], "RPBE": [8.3, 9.3, 10.0], "range": [0.7, 0.5, 0.4], "range_without_RPBE": [0.4, 0.3, 0.3]}}, "from_the_gas": {"about": "Of an ideal gas that is trapped at every collision, and then either leaves or takes this step, on 15 sites a nm².", "collisions_per_site_and_s_at_10_Pa": [57000.0, 52000.0, 48000.0], "log10_chance_per_collision": {"rev-vdW-DF2": [0.0, 0.0, 0.0], "r²SCAN+rVV10": [0.0, 0.0, 0.0], "optB88-vdW": [0.0, 0.0, 0.0], "RPBE": [0.0, 0.0, -0.1], "range": [0.0, 0.0, 0.1], "range_without_RPBE": [0.0, 0.0, 0.0]}}}, "in_rev-vdW-DF2": {"apart": {"H2*": "H to 1 Rh (×2)", "H*": "H to 1 Al and 2 Rh"}, "along_the_path": {"before": {"eV_against_the_top_on_the_structures_mesh": -0.02, "parting_H1–H2_Å": 0.94, "bonded": "H to 1 Rh (×2)"}, "top": {"eV_against_the_top_on_the_structures_mesh": 0.0, "parting_H1–H2_Å": 1.18, "bonded": "H to 1 Rh (×2)"}, "after": {"eV_against_the_top_on_the_structures_mesh": -0.17, "parting_H1–H2_Å": 2.05, "bonded": "H to 1 Rh (×2)"}}, "at_the_top": {"bonds_to_the_slab_Å": {"H1–Rh(s)": [1.62], "H2–Rh(s)": [1.62]}, "bader_charge_e": -0.09, "bader_charges_e": {"H1": -0.05, "H2": -0.05}, "work_function_eV": {"clean": 5.05, "with_it": 4.88}, "d_band_centre_of_the_bonded_atoms_when_clean_eV": -1.61, "largest_move_of_a_slab_atom_Å": 0.15, "wavenumbers_cm-1": "721i 181 387 391 1908 1913", "structure_Å": "H1 0.00 0.00 1.48; H2 0.95 -0.70 1.48; Rh(s) 0.47 -0.35 -0.04"}}, "doubts": ["Some of these results are doubtful; see the notes after them."], "notes_on_the_results": {"doubts": ["On PET-MAD the molecule broke as it landed in 6 of 40 tries, so it probably also has a faster way to split than this one."]}, "run_times": ["a search for a fragment's poses with the learned potential PET-MAD (66 atoms): 281 s on 16 vCPUs (Intel Xeon).", "a search for a step's saddles with the learned potential PET-MAD (66 atoms): 519 s on 16 vCPUs (AMD EPYC).", "rev-vdW-DF2 search for a saddle and its ends in our DFT code, with the learned potential PET-MAD choosing the steps (66 atoms): 493 s on 16 vCPUs (Intel Xeon).", "rev-vdW-DF2 relaxation of a slab in our DFT code (64 atoms): 21 s on 16 vCPUs (AMD EPYC).", "rev-vdW-DF2 single point on a slab in our DFT code, with a search for lower electronic states, 3 runs (64 to 66 atoms): 17 to 188 s each on 16 vCPUs (AMD EPYC).", "r²SCAN+rVV10 single point on a slab in our DFT code, with a search for lower electronic states, 2 runs (64 to 66 atoms): 63 to 75 s each on 16 vCPUs (AMD EPYC).", "optB88-vdW single point on a slab in our DFT code, with a search for lower electronic states, 2 runs (64 to 66 atoms): 27 to 78 s each on 16 vCPUs (AMD EPYC, Intel Xeon).", "RPBE single point on a slab in our DFT code, with a search for lower electronic states, 2 runs (64 to 66 atoms): 16 to 27 s each on 16 vCPUs (AMD EPYC).", "searches for saddles and their ends with a learned potential, and not DFT (66 atoms): 16 s on one shared H100.", "rev-vdW-DF2 force constants of an adsorbate by finite differences in our DFT code (66 atoms): 433 s on 16 vCPUs (Intel Xeon)."]}